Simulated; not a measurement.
{"formula": "Nb2Te", "space_group": "C2/m", "property": "optical response and colour of a metal", "method": {"name": "r²SCAN", "program": "dft", "known_error": "In our tests on 21 metals, its reflectance near 633 nm missed the measured one by 4 percentage points in the median, but by 19 to 28 in copper, TiN and AuAl₂, and in an earlier test by 38 in VN."}, "notes": ["The spectrum is that of independent particles, without local fields or spin–orbit coupling. The free electrons' damping isn't calculated, but taken as 0.1 eV. The transitions between bands are smeared by 0.1 eV, and their lifetimes, which would smooth peaks and dips, are left out.", "A reflectance is a flat surface's at normal incidence, and the colour is that of its mirror reflection in daylight. They and ε are means over polarisations. The film is free-standing and has that mean ε, and the sunlight is AM1.5G. The sphere is far smaller than the wavelength, and a value for a range is a mean over photon energy.", "The lowest plasmon is taken as the first energy at which ε₁ rises through zero with an ε₂ under 2, or under 5 if that zero is sharp. The strongest peak of energy loss can lie far higher. Over 8 eV ε₁ often grazes zero, so the plasmon can be many eV wide, and another zero could have counted. Its energy hasn't been tested against measurement."], "caution": "The crystal's structure or ground state is in some doubt; see the notes after the results.", "structure": {"cell": {"a": 14.726, "b": 3.559, "c": 9.594, "beta": 91.93}, "sites": [["Nb", "4i", 0.0863, 0, 0.4179], ["Nb", "4i", 0.2165, 0, 0.1355], ["Nb", "4i", 0.2576, 0, 0.6206], ["Nb", "4i", 0.4097, 0, 0.3603], ["Te", "4i", 0.1373, 0, 0.8635], ["Te", "4i", 0.4271, 0, 0.8097]], "relaxed_in": "r²SCAN", "starting_structure": "a calculated one from the Alexandria database"}, "values": {"unscreened_plasma_energy_of_free_electrons_eV": 2.15, "least_unscreened_plasma_energy_over_polarisations_eV": 1.91, "polarisation_of_plasmon_and_onset": "in the direction in which the crystal conducts best", "lowest_plasmon_eV": 20.68, "interband_onset_eV": null, "reflectance_percent": {"450 nm": 50, "550 nm": 52, "633 nm": 53, "650 nm": 53}, "permittivity_at_633_nm": {"ε1": 3.7, "ε2": 22}, "interband_ε2": {"0.5 eV": 70, "0.75 eV": 52, "1 eV": 39, "1.25 eV": 32, "1.5 eV": 26, "2 eV": 22, "3 eV": 17, "5 eV": 11}, "colour_CIELAB": {"L*": 77, "a*": 0, "b*": 2, "C*": 2}, "sunlight_absorbed_by_an_opaque_piece_percent": 44, "daylight_through_a_10_nm_film_percent": 21, "width_of_hyperbolic_range_eV": 0.0, "absorption_of_a_small_sphere_in_water_um2_per_um3": {"400 to 700 nm": 12, "700 to 1350 nm": 4.7}, "mean_interband_ε2_from_800_to_2500_nm": 41}, "ground_state": {"method": "r²SCAN", "program": "dft", "energy_above_hull_meV_per_atom": 19, "magnetic_order": "none"}, "notes_on_the_results": {"notes": ["The free electrons' plasma energy is 2.15 eV (2.3 at 9° from a, 2.2 along b and 1.9 nearly perpendicular to the ab plane). The plasmon is given for light polarised in the direction in which the crystal conducts best. That polarisation's ε₁ first rises through zero at 0.60 eV, but with an ε₂ of 56 that is too damped to count as a plasmon. The lowest zero that is sharp, or has little loss, is the plasmon at 20.68 eV.", "For light polarised in the direction in which the crystal conducts best, the ε₂ of the transitions between bands is already over 1 at 0.3 eV, the lowest energy that is looked at, so no onset is given. A clear window, in which it stays under 1 just above the plasmon, is looked for only where the plasmon lies under 5 eV.", "At 633 nm, depending on the polarisation, the reflectance runs from 51 to 55%, a contrast of 3 points by the unrounded values.", "The absorption of a small sphere of it in water has no strong, clear peak between 0.5 and 5 eV, but rises to 48 μm² per μm³ by 5 eV. The sphere's plasmon needs ε₁ near −3.5 and a small ε₂.", "From 2.88 eV to 4.40 eV, ε₁ is negative for one polarisation and positive for another, and that is the widest of several such stretches. But to count as hyperbolic it has to be larger in size than ε₂ in both, and no such range is 0.05 eV wide. Within that stretch it comes nearest at 4.16 eV, where ε is −3.0 + 16i along b and 1.4 + 13i at 35° from c.", "The remaining notes are on the crystal's structure and ground state.", "Another structure of this formula, one built by analogy with a form of Ta₂Se, in space group P4/nmm, lies 13 meV per atom below the crystal."]}, "run_times": {"this_property": ["r²SCAN single point with independent-particle optics (12 atoms, 270 k-points, 112 empty bands): 2.3 h on 16 vCPUs (AMD EPYC)."]}}